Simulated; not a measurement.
{"reaction": "Se(NH2)2 → Se(NH2) + NH2", "what": "Loss of NH2 from diamidoselenium as a radical, in the gas", "ligands": {"NH2": "amido"}, "about": "Each species is calculated as one uncharged molecule in vacuum, in its lowest form found, whatever its form in a real solid, liquid or vapour. Molecules are chosen to fill series, and some have never been made.", "series": ["Loss of NH2 from M(NH2)2 as a radical, in the gas", "Loss of X from SeX2 as a radical, in the gas", "Loss of NH2 from Se(NH2)Z as a radical, in the gas"], "method": {"program": "The DFT code, in Gaussian basis sets, with all electrons and scalar relativity (X2C).", "structures": "Shapes, conformers and spins were searched with the learned potential OrbMol-v2. The lowest few of each spin were then relaxed in PBE0-D3(BJ), which also gave the harmonic vibrations. That used x2c-TZVPPall on C and H, and the energies' basis on other atoms.", "energies": "Single points on those structures, each with a search for lower electronic states, in x2c-TZVPPall (quadruple zeta from K on) with added diffuse functions, and with no counterpoise correction. Open shells are unrestricted, and so is a singlet where that lowers it. Each species has the spin that is lowest in ωB97M-V, which is the main method. ωB97M(2) is a double hybrid.", "CCSD(T)": "On restricted Hartree–Fock orbitals, in x2c-TZVPPall, plus MP2's change on going to x2c-QZVPPall with added diffuse functions. Hf to Hg instead have cc-pwCVTZ-PP and cc-pwCVQZ-PP, with core potentials. The valence is correlated, with any shells just under it, and the rest is frozen. It isn't extrapolated to a complete basis.", "thermal_terms": "An ideal gas at 1 bar, of rigid rotors with PBE0-D3(BJ)'s unscaled harmonic vibrations. The entropy of modes under about 100 cm⁻¹ is damped by Grimme's formula. Only one conformer counts, so entropies and free energies of floppy molecules are rough. All the methods share these terms, and the spin–orbit shift.", "charges_and_bond_orders": "Intrinsic charges and spin populations come from the DFT code's own form of intrinsic atomic orbitals, and bond orders are Wiberg–Mayer indices in similar orbitals.", "spin_orbit_coupling": "Only degenerate radicals' first-order lowering is counted, from their PBE0 orbitals, or for a free atom from the DFT code's built-in PBE atom."}, "check_against_measurements": "This reaction counts as unchecked, as the check had too few cases like it. On 36 measured main-group bond enthalpies (nearly all to H, halogens or alkyls, and none of them to Ga or In), ωB97M-V is off by a mean of 10 kJ/mol (3.1%), and passes the marks that were set beforehand.", "check_of_the_search": "Of 139 random reactions that were searched again, with 2.5 times the effort and other random starts, 0 of 263 species and 2 of 32 saddles came out over 4 kJ/mol lower. The largest fall in a barrier was 41 kJ/mol (13%). The reaction enthalpies moved by a mean of 0.1 kJ/mol (0.04%). That leaves out 1 whose repeat hadn't ended.", "products_less_reactants": {"enthalpy_at_298_K_kJ_per_mol": {"ωB97M-V": 231.2, "PBE0-D3(BJ)": 228.3, "r²SCAN-D4": 216.9, "ωB97M(2)": 238.7, "CCSD(T)": 230.5}, "agreement": "The 5 values agree on its sign. They span 22 kJ/mol, or 9% of ωB97M-V's.", "its_parts_kJ_per_mol": {"ωB97M-V electronic energy": 248.0, "spin–orbit shift": 0.0, "PBE0-D3(BJ) zero-point energy": -24.1, "heating to 298 K": 7.3}, "PBE0-D3(BJ)_entropy_at_298_K_J_per_mol_K": 169, "ωB97M-V_Gibbs_energy_at_1_bar_kJ_per_mol": {"298 K": 181, "500 K": 147, "700 K": 113}, "D3(BJ)_dispersion's_part_of_PBE0's_value_kJ_per_mol": 4.8}, "the_broken_bond_in_PBE0-D3(BJ)": {"ligand": "NH2", "distances_Å": {"Se–N": 1.83}, "bond_order": 0.97, "relaxed_force_constant_N_per_m": 278, "ligand's_intrinsic_charge_e": -0.23, "ligand's_Bader_charge_e": -0.38, "electronic_energy_to_part_the_unrelaxed_fragments_kJ_per_mol": 254, "their_relaxation_afterwards_kJ_per_mol": {"the rest": -5, "the ligand": -4}}, "ceilings_on_the_rate": {"method": "A rough ceiling, as no path was searched: the equilibrium constant, times the rate at which the two products would rejoin if every collision of hard spheres 5 Å across did so, and at most kT/h. A barrier to rejoining, a change of spin or the need to line up makes the real rate lower, perhaps by powers of ten. It's the forward rate alone, in the high-pressure limit, so a small molecule at a reactor's pressure can be far slower, and a surface far faster. The rates aren't checked against measurements, and an error of 10 kJ/mol changes one 8-fold at 300 °C. The methods share their entropies, whose error can be tenfold too, and isn't in the spread.", "200 °C": {"log10_of_the_rate_per_s": {"ωB97M-V": -6.7, "PBE0-D3(BJ)": -6.4, "r²SCAN-D4": -5.1, "ωB97M(2)": -7.5, "CCSD(T)": -6.6}, "spread_across_methods_in_powers_of_ten": 2.4, "in_ωB97M-V": {"set_by": "the products' parting", "ΔH_kJ_per_mol": 231, "log10_of_the_prefactor_of_exp(−ΔH/RT)_per_s": 18.9}}, "300 °C": {"log10_of_the_rate_per_s": {"ωB97M-V": -2.3, "PBE0-D3(BJ)": -2.0, "r²SCAN-D4": -1.0, "ωB97M(2)": -3.0, "CCSD(T)": -2.2}, "spread_across_methods_in_powers_of_ten": 2.0, "in_ωB97M-V": {"set_by": "the products' parting", "ΔH_kJ_per_mol": 231, "log10_of_the_prefactor_of_exp(−ΔH/RT)_per_s": 18.8}}, "400 °C": {"log10_of_the_rate_per_s": {"ωB97M-V": 0.8, "PBE0-D3(BJ)": 1.0, "r²SCAN-D4": 1.9, "ωB97M(2)": 0.2, "CCSD(T)": 0.9}, "spread_across_methods_in_powers_of_ten": 1.7, "in_ωB97M-V": {"set_by": "the products' parting", "ΔH_kJ_per_mol": 230, "log10_of_the_prefactor_of_exp(−ΔH/RT)_per_s": 18.7}}}, "species": [{"species": "Se(NH2)2", "name": "diamidoselenium", "formula": "H4N2Se", "spin": "singlet", "starts_relaxed": {"by the learned potential": 32, "by DFT, until clearly higher": 4}, "in_PBE0-D3(BJ)": {"bonds_to_the_centre": [{"ligand": "NH2", "count": 2, "distances_Å": {"Se–N": 1.83}, "bond_order": 0.97, "relaxed_force_constant_N_per_m": 278, "ligand's_intrinsic_charge_e": -0.23}], "angles_degrees": {"N–Se–N": [109]}, "centre's_charge_e": {"intrinsic": 0.46, "Bader": 0.75}, "dipole_moment_D": 2.66, "highest_filled_level_eV": -6.43, "orbital_gap_eV": 5.91, "zero_point_energy_kJ_per_mol": 139.1, "entropy_at_298_K_J_per_mol_K": 284, "strongest_harmonic_infrared_bands_[cm⁻¹,km/mol]": [[433, 57], [524, 346], [776, 53], [1586, 26], [3657, 46]], "atoms_Å": "Se 0.000 0.000 0.000; N 0.900 -1.340 0.863; H 1.384 -1.032 1.694; H 0.331 -2.151 1.055; N -1.327 0.627 1.093; H -0.985 1.060 1.938; H -2.039 -0.058 1.300"}}, {"species": "Se(NH2)", "name": "amidoselenium", "formula": "H2NSe", "spin": "doublet", "⟨S²⟩_in_ωB97M-V": 0.754, "starts_relaxed": {"by the learned potential": 16, "by DFT, until clearly higher": 3}, "in_PBE0-D3(BJ)": {"bonds_to_the_centre": [{"ligand": "NH2", "count": 1, "distances_Å": {"Se–N": 1.775}, "bond_order": 1.31, "relaxed_force_constant_N_per_m": 387, "ligand's_intrinsic_charge_e": -0.08}], "centre's_charge_e": {"intrinsic": 0.08, "Bader": 0.29}, "centre's_intrinsic_spin_population": 0.74, "dipole_moment_D": 2.11, "highest_filled_level_eV": -6.32, "orbital_gap_eV": 3.46, "zero_point_energy_kJ_per_mol": 64.6, "entropy_at_298_K_J_per_mol_K": 259, "strongest_harmonic_infrared_bands_[cm⁻¹,km/mol]": [[186, 184], [785, 22], [940, 12], [3596, 34], [3726, 64]], "atoms_Å": "Se 0.000 0.000 0.000; N -0.590 0.242 -1.656; H -0.283 -0.358 -2.402; H -1.410 0.796 -1.832"}}, {"species": "NH2", "name": "aminyl radical", "formula": "H2N", "smiles": "[NH2]", "spin": "doublet", "⟨S²⟩_in_ωB97M-V": 0.753}], "run_times": ["search over shapes, conformers and spins, with the learned potential OrbMol-v2, 3 runs (3 to 7 atoms): 13 to 39 s each on 4 vCPUs (AMD EPYC).", "PBE0-D3(BJ) relaxations and vibrations, in the DFT code, 3 runs (3 to 7 atoms): 11 to 210 s each on 4 vCPUs (AMD EPYC).", "single points in four functionals, with PBE0's charges and bond orders, in the DFT code, 3 runs (3 to 7 atoms): 13 to 46 s each on 4 vCPUs (AMD EPYC).", "CCSD(T) in a triple-zeta basis, and MP2 in a quadruple-zeta one, in the DFT code (7 atoms): 19 s on 8 vCPUs (AMD EPYC).", "CCSD(T) in a triple-zeta basis, and MP2 in a quadruple-zeta one, in the DFT code, 2 runs (3 to 4 atoms): 6 to 20 s each on 4 vCPUs (AMD EPYC).", "PBE0-D3(BJ) single points of the two unrelaxed fragments, in the DFT code (4 atoms): 8 s on 4 vCPUs (AMD EPYC)."]}